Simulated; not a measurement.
{"formula": "Nb3WTe7Se", "space_group": "R3m", "property": "orbital make-up of the electronic states", "method": {"name": "r²SCAN+rVV10, with Löwdin's projections of the states", "program": "our DFT code", "known_error": "In our tests on 61 crystals, our DFT code and VASP agreed within 0.05 eV on a centre and 1 point on a share nine times in ten, but another choice of orbitals often changes a share by 10 to 60% of itself, and typically moves a centre by 0.1 eV, or by 0.3 for an early metal's d and 0.7 for a metal's p."}, "notes": ["Our DFT code projects the states on free atoms' orbitals, made orthogonal by Löwdin's method, and our own script averages over energy, so counts and shares are approximate.", "A shell's centre is the mean energy of the middle 80% of its filled states, over all its element's atoms, and its marks are the means around their 10% and 90% points. Its count includes its share of the bonds, so a formally empty shell has one too.", "Energies are from the Fermi level, and states are counted down to −17 eV. A shell may have gaps between its marks, so its centre is a mean and needn't be a level. Weight in a distant band can pull a mark far out, and the centre too.", "Densities of states are of both spins, and are converged to about 5%, except beside narrow peaks and in dips. Those at the Fermi level are averaged over about 0.1 eV, so beside a steep edge they take in its tail.", "The rest of the states lies in shells that aren't named, such as most elements' outer s, or in no orbital, as between the atoms. Most metals' empty p shells aren't projected on, so their neighbours' counts and shares take in part of that weight.", "These states are calculated without spin–orbit coupling, which would split Se 4p, Te 5p and W 5d.", "The remaining notes are on the crystal's structure and ground state.", "r²SCAN+rVV10 can give a metal moments that are too large, or that the real one lacks, and can choose the wrong order."], "caution": "The crystal's structure or ground state is in some doubt; see the notes after the results.", "values": {"filled_shells": {"Nb 4d": {"electrons_per_atom": 4.3, "centre_eV": -2.29, "lower_mark_eV": -6.7, "upper_mark_eV": -0.5}, "W 5d": {"electrons_per_atom": 5.0, "centre_eV": -2.92, "lower_mark_eV": -7.0, "upper_mark_eV": -0.9}, "Te 5s": {"electrons_per_atom": 1.8, "centre_eV": -11.21, "lower_mark_eV": -12.3, "upper_mark_eV": -7.1}, "Te 5p": {"electrons_per_atom": 4.2, "centre_eV": -2.86, "lower_mark_eV": -5.0, "upper_mark_eV": -0.9}, "Se 4p": {"electrons_per_atom": 4.3, "centre_eV": -3.86, "lower_mark_eV": -5.8, "upper_mark_eV": -1.6}}, "states_at_the_fermi_level_per_eV_per_atom": 0.31, "mean_states_per_eV_per_atom_in_ranges_from_the_fermi_level": {"−1.5 to 0 eV": 0.76, "−0.3 to 0 eV": 0.33, "0 to 0.3 eV": 0.39, "0 to 1.5 eV": 0.32}, "shares_at_the_fermi_level_percent": {"Nb 4d": 64, "Te 5p": 25, "W 5d": 2, "Se 4p": 2, "Te 5s": 1, "the rest": 5}, "states_at_the_fermi_level_per_eV_per_atom_of_its_element": {"Nb 4d": 0.8, "W 5d": 0.089, "Te 5s": 0.006, "Te 5p": 0.14, "Se 4p": 0.06}}, "structure": {"cell": {"a": 3.623, "c": 83.566}, "sites": [["Nb", "3a", 0, 0, 0], ["Nb", "3a", 0, 0, 0.2486], ["Nb", "3a", 0, 0, 0.4974], ["W", "3a", 0, 0, 0.7457], ["Te", "3a", 0, 0, 0.1418], ["Te", "3a", 0, 0, 0.1861], ["Te", "3a", 0, 0, 0.4337], ["Te", "3a", 0, 0, 0.6445], ["Te", "3a", 0, 0, 0.6888], ["Te", "3a", 0, 0, 0.893], ["Te", "3a", 0, 0, 0.9374], ["Se", "3a", 0, 0, 0.3939]], "relaxed_in": "r²SCAN+rVV10", "starting_structure": "a calculated one, made by putting other elements into a structure from the Materials Project or the Crystallography Open Database and relaxing it with the learned potential PET-OMat"}, "ground_state": {"method": "r²SCAN+rVV10", "program": "our DFT code", "energy_above_hull_meV_per_atom": 45, "magnetic_order": "ferrimagnetic", "kind_of_order_is_decided_in_this_method": false}, "notes_on_the_results": {"notes": ["Within 1.5 eV of the Fermi level the density of states, per eV and atom and averaged over about 0.1 eV, is highest (1.11) at the lower end of that range. Within 1.5 eV of the Fermi level it is lowest (0.16) at +0.95 eV.", "The remaining notes are on the crystal's structure and ground state.", "The magnetic order is undecided, since the lowest states are too close to rank with confidence."]}, "run_times": {"this_property": ["Our DFT code, r²SCAN+rVV10 single point with density of states (12 atoms, 11×11×11 k-mesh, 21×21×21 k-mesh for the density of states, spin-polarised): 17 min on 16 vCPUs (Intel Xeon)."]}}